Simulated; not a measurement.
{"formula": "KUPuCl6", "space_group": "P-31c", "property": "electric field gradients and quadrupole couplings", "method": {"name": "r²SCAN+U (U = 1 eV on uranium and 1 eV on Pu)", "program": "dft", "known_error": "In our tests on 74 crystals, none a known magnet or with a U, 83 quadrupole couplings lay typically 10% from the measured ones, but small ones can be far off, and in four salts with nearly degenerate d orbitals Fe's Mössbauer splittings were mostly 1.6 to 3 times too large."}, "notes": ["The gradients are for atoms at rest. Vzz is the tensor's principal value of largest size. A coupling is the size of eQVzz/h, for the isotope's tabulated quadrupole moment Q (Stone, IAEA, INDC(NDS)-0833, 2021).", "Spin–orbit coupling is left out, which can move the gradients at and beside U and Pu. In our tests it moved some heavy elements' by next to nothing, and Bi's in Bi₂Se₃ by over half.", "The gradients are those of the magnetic state, whose order, uneven filling of the orbitals or slight distortion can give a site a gradient or an asymmetry that the structure's symmetry forbids. Where it makes a site's atoms differ, the largest is given. An NQR line leaves out the hyperfine field of that order, which would split it.", "The remaining notes are on the crystal's structure and ground state.", "The ground state's moments on uranium and plutonium are the spins alone, without the orbital moments that spin–orbit coupling brings. The real moments on uranium and plutonium, and their order, may be quite different, or they may vanish.", "The ground state's two gaps alone don't show whether spin–orbit coupling has inverted the bands.", "In our tests on UO₂, CeO₂ and CeF₃, the gap in r²SCAN+U was about 1 to 3 eV too narrow (against the measured gaps in Chen and Kaltsoyannis, J. Phys. Chem. C 126, 11426, 2022; Lukens et al., Chemical Science, 2023; and Itoh et al., Journal of Luminescence, 2009).", "With spin–orbit coupling a gap in r²SCAN+U is usually too narrow, unless the bands are inverted, so it needn't be nearer the real one than the gap without.", "r²SCAN+U can choose the wrong magnetic order, or give one to a crystal that really has none."], "caution": "The crystal's structure or ground state is in some doubt; see the notes after the results.", "structure": {"cell": {"a": 7.398, "c": 13.001}, "sites": [["K", "2b", 0, 0, 0], ["U", "2c", "1/3", "2/3", 0.25], ["Pu", "2d", "2/3", "1/3", 0.25], ["Cl", "12i", 0.0087, 0.3641, 0.1322]], "relaxed_in": "r²SCAN+U (U = 1 eV on uranium and 1 eV on Pu)", "starting_structure": "a calculated one from the Alexandria database"}, "values": {"sites": {"K": {"Vzz_1e21_V_per_m2": 0.27, "asymmetry": 0.0, "isotope": "39K", "quadrupole_coupling_size_MHz": 0.395, "highest_NQR_line_MHz": 0.197}, "U": {"Vzz_1e21_V_per_m2": null}, "Pu": {"Vzz_1e21_V_per_m2": null}, "Cl": {"Vzz_1e21_V_per_m2": -3.23, "asymmetry": 0.31, "Vzz_axis": "at 85° to its shortest bond (to U)", "isotope": "35Cl", "quadrupole_coupling_size_MHz": 6.37, "highest_NQR_line_MHz": 3.24}}}, "ground_state": {"method": "r²SCAN+U", "program": "dft", "energy_above_hull_meV_per_atom": 63, "magnetic_order": "ferromagnetic", "kind_of_order_is_decided_in_this_method": false}, "notes_on_the_results": {"notes": ["In 10²¹ V/m², Vzz comes out as +6.77 (asymmetry 0.00) at U and +9.46 (asymmetry 0.00) at Pu. That isn't given as a value, since the f shell may be partly filled, and this calculation can't be relied on for which of its orbitals are filled.", "By Löwdin's projections, Cl's p orbital along the axis of Vzz holds 1.87 electrons, and the two across it 1.80 each on average. These counts move charge from anions to cations, so they compare only between sites with like neighbours, and to about 0.03 electron. In our tests an imbalance of under 0.2 electron followed the gradient poorly.", "The remaining notes are on the crystal's structure and ground state.", "The lowest calculated mixture of competing phases rests on the fitted energy of U, with which that metal's compounds can be off by 1 eV for each of its atoms. Alloys and other metal-rich compounds of U are left out in r²SCAN+U, and one of them might lower the mixture.", "The magnetic order is undecided, since the lowest states are too close to rank with confidence.", "The electrons with a U may settle in several states, and this is the lowest that a search found in this cell."]}, "run_times": {"this_property": ["r²SCAN+U single point with electric field gradients (18 atoms, 75 k-points, spin-polarised): 23 s on 16 vCPUs (AMD EPYC).", "r²SCAN+U single point (18 atoms, 75 k-points, spin-polarised): 26 s on 16 vCPUs (AMD EPYC).", "Together these used 13 vCPU-minutes."]}}